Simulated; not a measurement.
{"formula": "CrPd12In3", "space_group": "P4/mmm", "property": "relaxed structure and formation energy", "method": {"name": "r²SCAN", "program": "dft", "known_error": "On magnetic metals in our tests, it missed measured formation enthalpies by 0.08 eV per atom and volumes by 2% on average. Its competing phases and elements may have used any of our builds. Put on one zero, their energies agreed within 0.13 meV per atom in nine of ten, but about one magnetic run in fifty ended in another state."}, "notes": ["A learned potential took the relaxation's first steps, and DFT finished it. No distortion of lower symmetry was looked for, except any that an order of spins or orbitals brings, so the crystal may be unstable against one.", "The hull is built from a list of measured and predicted phases of these elements, in the same method. Most of those were relaxed by a learned potential and then loosely by DFT, which in a few left the potential's cell as it was.", "In our tests the cohesive energies of 22 transition metals missed by 0.4 eV per atom on average, and a compound carries its elements' errors in proportion.", "The states at the Fermi level are averaged over about 0.1 eV.", "A label such as Pd1 counts that element's sites, in the structure's order.", "Our list of phases has no other structure of this formula, so none was compared.", "r²SCAN puts the magnetic metals Cr, Fe and Co too low in energy beside many of their compounds, so one that has been made can seem unstable, most of all where that element is among its competing phases. In our tests, the formation energies of CoSb, Co₂P, Zr₂Co, HfCo₂, FeGe, FeSi and Cr₃Si lay about 0.1 to 0.2 eV per atom above measured ones, but those of Pt's alloys with Cr or Fe (CrPt₃, FePt, FePt₃ and Fe₃Pt) lay about as far below.", "r²SCAN can give a metal moments that are too large, or that the real one lacks, and can choose the wrong order."], "structure": {"cell": {"a": 3.97, "c": 15.89}, "sites": [["Cr", "1a", 0, 0, 0], ["Pd", "1c", 0.5, 0.5, 0], ["Pd", "1d", 0.5, 0.5, 0.5], ["Pd", "2h", 0.5, 0.5, 0.2446], ["Pd", "4i", 0, 0.5, 0.1186], ["Pd", "4i", 0, 0.5, 0.3727], ["In", "1b", 0, 0, 0.5], ["In", "2g", 0, 0, 0.247]], "relaxed_in": "r²SCAN", "before_relaxation": {"source": "a calculated one from the Alexandria database", "space_group": "P4/mmm", "cell": {"a": 3.997, "c": 16.07}, "sites": [["Cr", "1a", 0, 0, 0], ["Pd", "1c", 0.5, 0.5, 0], ["Pd", "1d", 0.5, 0.5, 0.5], ["Pd", "2h", 0.5, 0.5, 0.2441], ["Pd", "4i", 0, 0.5, 0.1173], ["Pd", "4i", 0, 0.5, 0.3725], ["In", "1b", 0, 0, 0.5], ["In", "2g", 0, 0, 0.2469]]}}, "values": {"formation_energy_eV_per_atom": -0.396, "energy_above_hull_meV_per_atom": 21, "cohesive_energy_eV_per_atom": 4.14, "band_gap_eV": 0.0, "states_at_fermi_level_per_eV_per_atom": 0.73, "unenhanced_sommerfeld_coefficient_mJ_per_K2_per_mol_of_atoms": 1.73, "density_g_per_cm3": 11.09, "volume_Å3_per_atom": 15.66, "magnetic_order": "antiferromagnetic", "kind_of_order_is_decided_in_this_method": true, "net_moment_μB_per_formula_unit": 0.0, "dimensions_of_bonding": 3, "is_polar": false, "nearest_neighbours_Å": {"Cr–Pd": 2.74, "Pd–Pd": 2.74, "Pd–In": 2.81}, "neighbours": {"Cr": "12 Pd (8 at 2.74 and 4 at 2.81 Å) [cuboctahedron]", "Pd1": "8 Pd at 2.74 Å and 4 Cr at 2.81 Å [cuboctahedron]", "Pd2, Pd3 and Pd5": "4 In at 2.81 to 2.83 Å and 8 Pd at 2.81 to 2.84 Å [cuboctahedron]", "Pd4": "2 Cr at 2.74 Å, 8 Pd (2 at 2.74, 4 at 2.81 and 2 at 2.82 Å) and 2 In at 2.85 Å [cuboctahedron]", "In1 and In2": "12 Pd at 2.81 to 2.85 Å [cuboctahedron]"}, "shortest_distances_of_other_pairs_Å": {"Cr–In": 3.93, "Cr–Cr": 3.97, "In–In": 3.97}, "lowest_mixture_of_other_formulas": [{"formula": "Pd3In", "space_group": "I4/mmm", "share_of_atoms": 0.75, "formation_energy_eV_per_atom": -0.503, "structure_is_from": "the Materials Project"}, {"formula": "CrPd3", "space_group": "Pm-3m", "share_of_atoms": 0.25, "formation_energy_eV_per_atom": -0.161, "structure_is_from": "the Materials Project"}], "energy_above_that_mixture_meV_per_atom": 21}, "notes_on_the_results": {"notes": ["The formation energy is relative to antiferromagnetic bcc Cr, fcc Pd (ferromagnetic in r²SCAN, unlike the real metal; the moments lower that metal by about 10 meV per Pd atom) and tetragonal In."]}, "run_times": {"relaxation_and_ground_state": ["The learned potential PET-OMat, first guess at the structure, which DFT may not use (16 atoms): 8 s on 4 vCPUs (Intel Xeon).", "r²SCAN single point (16 atoms, 32 k-points, spin-polarised): 19 s on 4 vCPUs (Intel Xeon).", "r²SCAN single point, 10 runs (spin-polarised): from 15 s (16 atoms, 196 k-points, light settings) to 64 s (32 atoms, 324 k-points) on 16 vCPUs, summing to 5.4 min.", "r²SCAN relaxation (16 atoms, 196 k-points, spin-polarised, 5 steps): 26 s on 16 vCPUs (Intel Xeon).", "r²SCAN single point with band energies (32 atoms, 324 k-points, bands at 65 k-points, spin-polarised): 1.9 min on 16 vCPUs (Intel Xeon).", "Together these used 2.1 vCPU-hours."]}}